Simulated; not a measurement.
{"formula": "LiTaO3", "space_group": "R3m", "property": "electric field gradients and quadrupole couplings", "method": {"name": "r²SCAN", "program": "dft", "known_error": "In our tests on 74 crystals, 83 quadrupole couplings of various elements lay typically 10% from the measured ones, and within 25% four times in five, though small ones can be far off."}, "notes": ["The gradients are for atoms at rest. Vzz is the tensor's principal value of largest size. A coupling is the size of eQVzz/h, for the isotope's tabulated quadrupole moment Q (Stone, IAEA, INDC(NDS)-0833, 2021).", "Spin–orbit coupling is left out, which can move the gradients at and beside Ta. In our tests it moved some heavy elements' by next to nothing, and Bi's in Bi₂Se₃ by over half.", "The remaining notes are on the crystal's structure and ground state.", "In a wide-gap oxide of Ti, V, Nb, Ta, Mo or W, the gap in r²SCAN is typically 0 to 15% below the measured edge of absorption, by our tests.", "With spin–orbit coupling a gap in r²SCAN is usually too narrow, so it needn't be nearer the real one than the gap without."], "structure": {"cell": {"a": 5.509, "c": 7.002}, "sites": [["Li", "3a", 0, 0, 0], ["Ta", "3a", 0, 0, 0.3948], ["O", "9b", 0.1602, 0.8398, 0.1917]], "relaxed_in": "r²SCAN", "starting_structure": "a calculated one from the Alexandria database"}, "values": {"sites": {"Li": {"Vzz_1e21_V_per_m2": 0.079, "asymmetry": 0.0, "Vzz_axis": "along c", "isotope": "7Li", "quadrupole_coupling_size_MHz": 0.076, "highest_NQR_line_MHz": 0.038}, "Ta": {"Vzz_1e21_V_per_m2": 6.85, "asymmetry": 0.0, "isotope": "181Ta", "quadrupole_coupling_size_MHz": 525, "highest_NQR_line_MHz": 113}, "O": {"Vzz_1e21_V_per_m2": 2.29, "asymmetry": 0.06, "isotope": "17O", "quadrupole_coupling_size_MHz": 1.42, "highest_NQR_line_MHz": 0.426}}}, "ground_state": {"method": "r²SCAN", "program": "dft", "energy_above_hull_meV_per_atom": 105, "magnetic_order": "none"}, "notes_on_the_results": {"notes": ["The remaining notes are on the crystal's structure and ground state.", "The crystal lies 105 meV per atom above another structure of this formula, a measured one (COD 2101846) in space group R3c."]}, "run_times": {"this_property": ["r²SCAN single point with electric field gradients (5 atoms, 686 k-points): 9 s on 4 vCPUs (Intel Xeon)."]}}